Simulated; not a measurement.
{"formula": "Bi2W2O9", "space_group": "Pbcn", "property": "Bader charges", "method": {"name": "r²SCAN, with Bader's analysis of the density", "program": "our DFT code", "known_error": "In our tests on over 100 crystals, our DFT code's and VASP's mean charges of an element differed by 0.01 e in the median, and by about 0.3 e at most, in perchlorates, where our DFT code's match a calculation with all the electrons."}, "notes": ["Sites are numbered by element in the order of the structure's list, and are given only where an element's atoms differ by 0.05 e or more.", "A Bader charge is not an oxidation state: in a salt it's usually smaller, and in an alloy it also counts how the atoms share the space.", "Our own script averages the atoms' charges, and gives any maximum of the density on a bond between two like atoms of a non-metal or metalloid to those atoms.", "The values leave out spin–orbit coupling."], "structure": {"cell": {"a": 23.838, "b": 5.436, "c": 5.457}, "sites": [["Bi", "8d", 0.1963, 0.2281, 0.1343], ["W", "8d", 0.0764, 0.2544, 0.6665], ["O", "4c", 0, 0.6911, 0.25], ["O", "8d", 0.0655, 0.0425, 0.4253], ["O", "8d", 0.0879, 0.4693, 0.9938], ["O", "8d", 0.1514, 0.1808, 0.7268], ["O", "8d", 0.2497, 0.0122, 0.4142]], "relaxed_in": "r²SCAN", "starting_structure": "a measured one from the Crystallography Open Database"}, "values": {"mean_charges_e": {"Bi": 2.01, "W": 3.14, "O": -1.14}, "charges_of_unlike_sites_e": {"O1": -1.11, "O2": -1.06, "O3": -1.12, "O4": -1.18, "O5": -1.24}, "mean_basin_volumes_Å3": {"Bi": 18.2, "W": 9.0, "O": 13.5}}, "ground_state": {"method": "r²SCAN", "program": "our DFT code", "energy_above_hull_meV_per_atom": 0, "magnetic_order": "none"}, "notes_on_the_results": {"notes": ["The remaining notes are on the crystal's structure and ground state.", "Without spin–orbit coupling, a wide gap in r²SCAN of an oxide of Bi is typically within about 10% of the measured edge of absorption."]}, "run_times": {"this_property": ["Our DFT code, r²SCAN single point with Bader charges (52 atoms, 50 k-points): 61 s on 16 vCPUs (Intel Xeon)."]}}